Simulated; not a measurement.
{"formula": "Na3NdSc2Te6", "space_group": "C2/m", "property": "point defect", "of": {"defect": "Nd vacancy"}, "method": {"name": "HSE06 supercell at one k-point, with the atoms held where r²SCAN+rVV10 left them after a search in PBEsol, and corrected for its size", "program": "VASP 6.6.1, with our DFT code for the band gap and the permittivities, and pydefect 0.10.1 for the correction", "known_error": "This sort of defect wasn't checked systematically, but donors' levels deeper than 0.1 eV were 0.3 eV from measured ones on average, and anion vacancies' 0.5 eV; it binds localised holes less deeply than our study in r²SCAN, by up to 2 eV in the widest gaps."}, "notes": ["Charges from +3 to −3 were calculated, in a supercell of 48 atoms whose images lie 11.7 Å apart. There, at one mean-value k-point, away from Γ, VASP relaxed 40 defect structures with PBEsol, and then, with r²SCAN+rVV10, the best at each charge that the defect held. A relaxation stops, often at its first step in the second functional, once it is predicted to gain under 4 meV more in the first or 8 meV in the second, and that gain is counted. One that runs out of steps may have up to 50 meV left. The size correction (after Kumagai and Oba) uses a static permittivity of 10.4 to 19.8 by axis.", "At a charge of −1 or above, the vacancy's holes can bond the anions around it in many ways. So further starting structures brought those anions together, or moved one towards the empty site. The most promising new structures, if any, were also relaxed in r²SCAN+rVV10, and count where it finds them clearly lower. A still lower one isn't ruled out.", "The remaining notes are on the crystal's structure and ground state.", "Nd is calculated as trivalent, with its 4f electrons held in the core, so their moment and levels are left out. Its PAW file is pslibrary's, regenerated with an added f projector that was set by agreement with VASP.", "Without spin–orbit coupling, a narrow gap in r²SCAN+rVV10 of a compound of Sb, Te, Hg or Tl can be too wide as well as too narrow.", "With spin–orbit coupling a gap in r²SCAN+rVV10 is usually too narrow, so it needn't be nearer the real one than the gap without.", "The ground state's values with spin–orbit coupling are our DFT code's without it, plus the changes that VASP finds in r²SCAN, since our DFT code can't add it with our PAW files that hold 4f electrons in the core."], "caution": "Some of these results are doubtful; see the notes after them.", "structure": {"cell": {"a": 7.481, "b": 12.965, "c": 7.824, "beta": 108.7}, "sites": [["Na", "2a", 0, 0, 0], ["Na", "4g", 0, 0.3402, 0], ["Nd", "2d", 0, 0.5, 0.5], ["Sc", "4h", 0, 0.1679, 0.5], ["Te", "4i", 0.2237, 0, 0.7283], ["Te", "8j", 0.2468, 0.1761, 0.2702]], "relaxed_in": "r²SCAN+rVV10", "starting_structure": "a calculated one from the Alexandria database"}, "values": {"host_band_gap_eV": 1.52, "stable_charges": null, "transition_levels": [{"charges": "+1/-3", "above_valence_band_eV": null, "below_conduction_band_eV": null}]}, "ground_state": {"method": "r²SCAN+rVV10", "program": "our DFT code", "energy_above_hull_meV_per_atom": 12, "magnetic_order_without_4f_moments": "none"}, "notes_on_the_results": {"notes": ["VASP then ran HSE06 on five of the defect's structures and on the perfect cell, with the atoms held. Those are the states that were stable in r²SCAN or might become so, and the hybrid hasn't tested any other charge. The valence-band top is the perfect cell's highest level, moved by r²SCAN's step from its k-point to the true top, and the gap of 1.5 eV is HSE06's by our DFT code. These values leave out spin–orbit coupling, which narrows the ground state's gap by 0.28 eV. The 4f electrons of Nd are held in the core, so any band edge, level or trapping that they would bring is left out.", "As the Fermi level rises through the gap, the defect's charge seems to go from +1 to −3. (+1/−3) isn't settled: at a charge of 0, its hole might trap itself in so polar a crystal, and no distortion that would trap it was calculated. The charge of +1 may not be stable at all, since the state at a charge of 0 may lie lower.", "Counting from the valence-band top, the study from r²SCAN+rVV10's energies, in the same gap, has (+1/−2) unsettled at 0.50 eV; (−2/−3) at 0.64 eV. That study's energy at a charge of −2 isn't plain r²SCAN's, whose self-interaction tends to spread a carrier. The trapped hole's energy is taken from its orbital, as calculated in the same structure without that carrier.", "At a charge of −3, its 6 nearest Te (at first 3.14 Å away) move by under 0.05 Å on average. At a charge of +1, one Te atom nearby moves 2.6 Å, into the empty site, and then has 4 Te at 3.02 to 3.05 Å.", "With self-interaction taken out, the study in r²SCAN traps a hole 0.64 eV from the valence-band top, at a charge of −2. Methods can differ by half an eV or more on such a carrier, even on one structure.", "These further numbers aren't settled. By HSE06's own states, at +3, +1, −1, −2 and −3, (+1/−3) lies 0.63 eV above the valence-band top.", "At a charge of +1 it has in effect become Te on Nd's site beside a vacancy of Te. No barrier to that change was calculated, so a plain vacancy may persist, with other levels. Only the nearest neighbours are listed, so longer bonds may be left out.", "The study in r²SCAN has these doubts, which the hybrid hasn't tested. With the Fermi level at the conduction-band bottom, Na on Nd's site and a distant vacancy of Na together cost 0.9 eV less, so there this vacancy may turn into such a pair.", "The remaining notes are on the crystal's structure and ground state.", "The ground state's band edges weren't searched for again with spin–orbit coupling, so its gap with that may be too wide."]}, "run_times": {"this_property": ["Our DFT code, r²SCAN single point, 2 runs (12 atoms): 13 s (3×3×3 k-mesh) and 31 s (108 k-points) on 4 vCPUs (Intel Xeon).", "Our DFT code, r²SCAN single point with band energies (12 atoms, 3×3×3 k-mesh, bands at 69 k-points): 12 s on 16 vCPUs (Intel Xeon).", "Our DFT code, r²SCAN single point with band energies, 3 runs (12 atoms): from 18 s (3×3×3 k-mesh, bands at 15 k-points) to 25 s (3×3×3 k-mesh, bands at 32 k-points) on 4 vCPUs (Intel Xeon), summing to 62 s.", "Our DFT code, HSE06 single point with band energies (12 atoms, 45 k-points, bands at 4 k-points): 3.9 min on 16 vCPUs (Intel Xeon).", "Our DFT code, r²SCAN DFPT Γ-point phonons, permittivity and Born charges with their ground state (12 atoms, 45 k-points, 96-point k-mesh for the field's response in a reduced basis): 13 min on 16 vCPUs (AMD EPYC).", "Our DFT code, r²SCAN DFPT permittivity and Born charges with their ground state (12 atoms, 180 k-points, 640-point k-mesh for the field's response in a reduced basis): 23 min on 16 vCPUs (Intel Xeon).", "pydefect, finite-size charge corrections, 55 runs: 2 to 5 s each on 4 vCPUs, summing to 2.3 min.", "Its runs, timed or not, include those on the perfect crystal, and the semilocal search for the defect's structures."]}}